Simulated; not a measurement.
{"step": "PH2* → PH* + H*", "face": "IrAl(110)", "about": "Part of a network of reactions for the thermal atomic layer deposition of IrAl on itself. The slab was cut from the crystal at rev-vdW-DF2's lattice (a = 3.006 Å), and is 6.5 Å thick, with its lowest 50% of atoms held and Al and Ir outermost. In rev-vdW-DF2 it had the lowest surface energy, by only 1 to 3%, of 8 endings of 5 low-index faces that aren't polar, each in its smallest cell, at chemical potentials midway between those of the film's equilibria with its two neighbouring solids. In rev-vdW-DF2's tests of this slab with Cl, CO and an adatom, a finer k-mesh than the energies' moved an energy of adsorption by up to 0.04 eV (2.2%), a wider cell (where the site was the same) by 0.02 eV (1.0%), and more held layers by 0.08 eV (4.1%), where the percentages are of those energies' mean size.", "method": "Plane-wave PAW DFT in our DFT code. rev-vdW-DF2 made the structures and vibrations, from starts that learned potentials proposed, and r²SCAN+rVV10, optB88-vdW and RPBE are single points on those structures. optB88-vdW is close kin to rev-vdW-DF2, so their agreement shows little, and RPBE has no dispersion, so it binds large fragments too weakly. A star marks what is adsorbed. Each fragment is alone in its cell on a clean face, where a film that grows is crowded and rough. Energies are electronic, with no zero-point energy unless they say so. The slab is Al32Ir32, with its lowest 32 atoms held, in a cell of 1.02 nm² by 22.5 Å, with a dipole correction. Its k-mesh is 2×2 shifted for structures and 3×3 for energies, which are extrapolated from a Gaussian smearing of 0.2 eV. Each energy had a search for lower electronic states. rev-vdW-DF2's also tested for a magnet, and the other methods have spin only where it found one. Wavenumbers are with the slab held still, so by the reduced mass the stretch of a bond to one of its atoms is too low, by up to about half where that atom is much the lighter. Reactants and products are each at their lowest found, and apart, from runs that aren't among those timed here. Atoms count as bonded within 1.22 times the sum of their covalent radii plus 0.1 Å, and hollows of different stacking aren't told apart.", "search": "The learned potential PET-MAD began 18 scans and 40 guesses with the bonds half made, and refined the lowest, which it also tried at 24 other places. Another learned potential climbed from 32 copies of the lowest tops. DFT tried 3 of the lowest paths, and a lower one may exist. Moves between sites and conformers are taken to be faster than the step. One calculator jumped between all these structures, which is the likely cause of any warning on its trajectory's energy.", "known_errors": ["Against 15 barriers of small molecules on Ru, Rh, Ir and NiAl, derived from measurements (three are those of functionals that match molecular beams, one of them RPBE), the mean absolute error was 0.41 eV (46% of the mean size) in rev-vdW-DF2, 0.50 (55%) in r²SCAN+rVV10, 0.35 (39%) in optB88-vdW and 0.16 (18%) in RPBE. On average rev-vdW-DF2 put the 7 from the gas 0.56 eV (77%) too low, the 5 splittings on the surface 0.29 eV (31%) too low and the 3 recombinations 0.28 eV (22%) too high. In rev-vdW-DF2, 29 differences between them of over 0.2 eV (0.87 on average) were 58% off, and 86% had the right sign. So rev-vdW-DF2 missed our pass mark (0.2 eV and 25%, with differences under 50% off and 85% right in sign). RPBE met it. Trends between faces are barely tested. No measured case had a halogen, a precursor or a large ligand, or was on Mo or a silicide.", "A random 162 steps were searched again on PET-MAD alone, about three times as hard and from another seed. In rev-vdW-DF2 its top was over 0.1 eV lower (about 14% of a typical barrier) in 24, and that much higher in 11. Only 10 of the lower ones were converged saddles that lead to the products, and those were at most 0.5 eV lower.", "As a test of the program alone, VASP made r²SCAN+rVV10 single points on the same structures for 1099 steps of smaller fragments without spin. Its barriers differed from our DFT code's by a mean 0.004 eV (0.6% of their mean size), and by at most 0.03."], "outcome": "The top is a saddle that was converged on DFT's forces, with a negative curvature along its mode. DFT relaxations from its two sides gave the structures before and after it. Those could stop at 0.05 eV/Å, so either may be a shelf and no true minimum. The saddle's mode hardly changes the reacting P–H distance, so it's mainly another motion, such as a turn, a slide or an approach to the slab.", "top_above_the_reactants_eV": {"rev-vdW-DF2": 0.71, "r²SCAN+rVV10": 0.8, "optB88-vdW": 0.71, "RPBE": 0.74, "range": "0.09 eV, 12% of their mean size (0.09 eV without RPBE)"}, "reaction_energy_eV": {"rev-vdW-DF2": -0.11, "r²SCAN+rVV10": -0.05, "optB88-vdW": -0.09, "RPBE": -0.04, "range": "0.07 eV, of values near zero (0.06 eV without RPBE)", "signs": "agree"}, "rates": {"about": "By transition-state theory, at kT/h over the highest in free energy of the top and the two sides, with no tunnelling, diffusion or count of equivalent paths. Where two fragments meet, a constant is per site, and is to be multiplied by both coverages. The adsorbate's atoms vibrate harmonically on a rigid slab, with imaginary modes and those under 50 cm⁻¹ raised to that, which understates the entropy of what is loosely bound.", "°C": [200, 300, 400], "forward": {"rev-vdW-DF2_zero_point_change_to_the_top_eV": -0.07, "rev-vdW-DF2_prefactor_over_the_top_at_300_°C_per_s": "1.6e+13", "log10_rate_constant_per_s": {"rev-vdW-DF2": [6.3, 7.6, 8.5], "r²SCAN+rVV10": [5.4, 6.8, 7.8], "optB88-vdW": [6.3, 7.6, 8.5], "RPBE": [6.0, 7.3, 8.2], "range": [0.9, 0.8, 0.7], "range_without_RPBE": [0.9, 0.8, 0.7]}}, "backward": {"rev-vdW-DF2_zero_point_change_to_the_top_eV": 0.02, "rev-vdW-DF2_prefactor_over_the_top_at_300_°C_per_s": "6.2e+12", "log10_rate_constant_per_s": {"rev-vdW-DF2": [3.8, 5.4, 6.5], "r²SCAN+rVV10": [3.6, 5.2, 6.3], "optB88-vdW": [4.0, 5.6, 6.7], "RPBE": [4.2, 5.7, 6.8], "range": [0.6, 0.5, 0.5], "range_without_RPBE": [0.4, 0.4, 0.4]}}}, "in_rev-vdW-DF2": {"apart": {"PH2*": "P to 2 Al and 2 Ir", "H*": "H to 1 Ir", "PH*": "P to 1 Al and 2 Ir; H to 1 Al"}, "along_the_path": {"before": {"eV_against_the_top_on_the_structures_mesh": -0.72, "parting_P1–H2_Å": 1.43, "bonded": "P to 2 Al and 2 Ir"}, "top": {"eV_against_the_top_on_the_structures_mesh": 0.0, "parting_P1–H2_Å": 1.45, "bonded": "P to 1 Al and 2 Ir"}, "after": {"eV_against_the_top_on_the_structures_mesh": -0.56, "parting_P1–H2_Å": 2.54, "bonded": "P to 1 Al and 2 Ir; H to 1 Ir; H to 1 Al"}}, "at_the_top": {"bonds_to_the_slab_Å": {"P1–Ir(s)": [2.33, 2.62], "P1–Al(s)": [2.73]}, "own_bonds_Å": {"P1–H2": 1.45, "P1–H3": 1.44}, "bader_charge_e": -0.09, "bader_charges_e": {"P1": 0.7, "H2": -0.34, "H3": -0.45}, "work_function_eV": {"clean": 5.22, "with_it": 4.93}, "d_band_centre_of_the_bonded_atoms_when_clean_eV": -1.69, "largest_move_of_a_slab_atom_Å": 0.15, "wavenumbers_cm-1": "570i 126 145 282 485 570 987 2152 2195", "structure_Å": "P1 0.00 0.00 1.83; H2 0.14 1.39 2.19; H3 1.26 -0.52 2.29; Al(s) 1.72 -0.88 -0.10; Ir(s) 0.70 1.58 -0.15; Ir(s) -0.99 -0.77 -0.13"}}, "run_times": ["a search for a fragment's poses with the learned potential PET-MAD (67 atoms): 85 s on 16 vCPUs (AMD EPYC).", "a search for a step's saddles with the learned potential PET-MAD (67 atoms): 286 s on 16 vCPUs (AMD EPYC).", "rev-vdW-DF2 search for a saddle and its ends in our DFT code, with the learned potential PET-MAD choosing the steps, 2 runs (67 atoms): 292 to 361 s each on 16 vCPUs (AMD EPYC, Intel Xeon).", "rev-vdW-DF2 relaxation of a slab in our DFT code (64 atoms): 18 s on 16 vCPUs (AMD EPYC).", "rev-vdW-DF2 single point on a slab in our DFT code, with a search for lower electronic states, 3 runs (64 to 67 atoms): 18 to 173 s each on 16 vCPUs (AMD EPYC).", "r²SCAN+rVV10 single point on a slab in our DFT code, with a search for lower electronic states, 2 runs (64 to 67 atoms): 67 to 72 s each on 16 vCPUs (AMD EPYC).", "optB88-vdW single point on a slab in our DFT code, with a search for lower electronic states, 2 runs (64 to 67 atoms): 24 to 126 s each on 16 vCPUs (AMD EPYC, Intel Xeon).", "RPBE single point on a slab in our DFT code, with a search for lower electronic states, 2 runs (64 to 67 atoms): 18 to 72 s each on 16 vCPUs (AMD EPYC, Intel Xeon).", "searches for saddles and their ends with a learned potential, and not DFT (67 atoms): 17 s on one shared H100.", "rev-vdW-DF2 force constants of an adsorbate by finite differences in our DFT code (67 atoms): 404 s on 16 vCPUs (Intel Xeon)."]}